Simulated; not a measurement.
{"material": "amorphous Sn₆₇Si₂₅W₈ oxide", "nominal_atomic_percent": {"O": 67.53, "Si": 8.12, "Sn": 21.75, "W": 2.6}, "how_its_cells_were_made": "The learned potential PET-MAD-S 1.6 cooled 6 melts of about 101 atoms (starting temperature 3400 to 3800 K) at 76 to 83 K/ps, with its pressure corrected to DFT's, to 45% of their starting temperature, and then to 300 K in a few ps. VASP, in r²SCAN+rVV10 without spin, then relaxed each glass's atoms and volume at 0 K. Springs kept the hot anions from pairing. So fast a quench leaves more disorder than a real glass has, and the composition may really crystallise or unmix.", "cell": "Number 3 of 6. One cell's values scatter about the glass's.", "atoms_in_the_cell": {"O": 67, "Si": 8, "Sn": 21, "W": 3}, "structure": {"method": "A learned potential's quench, last relaxed in r²SCAN+rVV10 by our DFT code.", "cubic_cell_side_angstrom": 10.916, "positions_angstrom": {"O": [[1.76, 0.42, 8.32], [8.5, 0.46, 5.72], [4.7, 3.82, 5.87], [7.77, 7.88, 7.89], [4.79, 8.44, 1.34], [4.99, 7.16, 6.88], [0.13, 10.44, 6.22], [4.01, 8.5, 4.39], [2.36, 7.65, 10.87], [9.89, 5.41, 3.77], [2.44, 5.61, 6.24], [3.52, 2.08, 7.11], [6.21, 6.31, 1.96], [4.34, 10.66, 2.55], [3.27, 4.39, 8.64], [4.08, 9.46, 8.93], [6.88, 8.82, 10.07], [10.78, 0.78, 1.67], [5.93, 3.57, 10.15], [9.13, 3.45, 5.71], [10.72, 5.04, 6.99], [10.27, 7.83, 7.73], [5.85, 1.79, 2.87], [2.42, 0.55, 3.95], [8.8, 4.63, 9.58], [9.15, 7.3, 10.42], [6.22, 10.18, 7.76], [4.72, 1.1, 5.25], [4.35, 5.81, 4.44], [8.96, 8.77, 5.61], [1.29, 8.0, 4.66], [7.17, 4.58, 4.29], [1.51, 2.04, 10.49], [0.61, 8.9, 1.63], [2.71, 9.52, 6.36], [2.28, 7.4, 7.87], [10.27, 10.28, 3.9], [6.73, 4.86, 7.36], [8.33, 2.61, 8.08], [9.32, 10.02, 0.09], [8.36, 2.37, 3.53], [7.66, 8.75, 1.65], [9.63, 7.74, 2.97], [10.56, 3.73, 1.05], [8.64, 6.21, 6.14], [3.38, 5.22, 0.44], [1.13, 3.24, 8.19], [9.19, 10.47, 8.23], [9.59, 1.81, 10.21], [6.72, 2.41, 5.68], [5.77, 6.62, 9.79], [8.49, 5.72, 1.3], [2.72, 10.12, 0.54], [1.47, 3.03, 5.34], [7.09, 0.87, 9.78], [3.5, 2.91, 3.28], [7.67, 2.74, 1.07], [0.75, 6.11, 1.32], [5.28, 10.76, 0.22], [2.81, 6.87, 2.42], [3.84, 1.74, 9.73], [0.76, 9.31, 9.81], [6.66, 7.15, 4.39], [7.9, 0.3, 2.06], [0.72, 5.69, 9.77], [1.42, 5.16, 3.89], [5.84, 1.72, 7.73]], "Si": [[4.22, 9.91, 1.13], [8.94, 7.66, 6.78], [5.15, 2.32, 6.37], [7.4, 1.84, 2.34], [7.8, 3.15, 4.8], [9.61, 10.25, 5.46], [1.55, 9.01, 0.33], [2.37, 6.35, 0.93]], "Sn": [[6.02, 5.69, 5.72], [5.12, 0.37, 9.11], [8.1, 6.24, 3.26], [10.09, 5.51, 0.03], [1.45, 10.01, 4.83], [4.79, 7.29, 3.03], [7.21, 7.17, 0.39], [3.15, 7.5, 5.89], [9.58, 8.9, 9.29], [7.32, 10.36, 0.34], [9.63, 9.62, 2.09], [5.86, 8.25, 8.36], [7.75, 2.88, 10.02], [3.0, 4.26, 4.8], [10.9, 4.28, 5.11], [4.66, 4.95, 9.87], [1.54, 5.37, 8.06], [7.77, 0.72, 7.55], [8.72, 4.58, 7.49], [2.14, 9.34, 8.27], [0.53, 6.84, 3.19]], "W": [[2.42, 2.07, 8.56], [4.13, 1.26, 3.57], [10.88, 2.06, 0.46]]}}, "density": {"method": "The volume that VASP's r²SCAN+rVV10 gave after the learned potential's quench.", "known_error": "It was 4% from the measured density (root mean square) in 45 oxide glasses and dense films.", "g_per_cm3": 5.54}, "thermal_conductivity": {"method": "Calculated by the harmonic theory of Allen and Feldman, in r²SCAN+rVV10 without spin, by our plane-wave PAW DFT code. That relaxed the cell's atoms again at its volume, to 0.003 eV/Å, and found its force constants by perturbation theory, at 500 eV and Γ. They were interpolated to 4×4×4 wavevectors, with the long-ranged forces of the Born charges. A mode's diffusivity sums its couplings to the others by the heat flux, and we gave that sum's delta function a Gaussian's standard deviation of 1.2 meV, which is four spacings of the lower half of the modes. The modes have Bose–Einstein statistics, and the structure is frozen at every temperature. Anharmonicity, the long free paths of sound waves, any electrons' heat and a film's interfaces are left out.", "known_error": "It usually reads low, and it failed its check on films. For about 55 bulk oxide glasses at room temperature, it gave a median 0.8 of the measured value, and 0.65 to 1.1 for eight in ten. About a quarter of those were measured as diffusivities, which we multiplied by our own heat capacities. For 19 oxide and nitride films the median was 0.8 too, but that range was 0.5 to 1.6, and it predicted the changes between one laboratory's films no better than assuming none. In–Zn and In–Ga–Zn oxides read 0.45 to 0.75, and no oxide of Hf or Zr could be checked. Other temperatures are nearly unchecked, and the cold values can be much lower still, as Si₃N₄'s was at 100 K.", "at_300_k_w_per_m_k": 0.66, "along_x_y_and_z_at_300_k_w_per_m_k": [0.717, 0.603, 0.661], "by_temperature_w_per_m_k": {"100 K": 0.364, "150 K": 0.485, "200 K": 0.565, "250 K": 0.621, "300 K": 0.66, "400 K": 0.71, "500 K": 0.738, "600 K": 0.756}}, "dielectric_response": {"method": "Perturbation theory in r²SCAN+rVV10 by our DFT code, on a shifted 2×2×2 mesh, with the ions' part from the harmonic modes at Γ. One soft mode can dominate that part in a cell.", "known_error": "These weren't themselves checked against measurements. In 356 oxide cells both constants were a median 2% above those of a method in VASP, whose static constant erred by about 25% against measured oxides. That one was 1.6 to 1.8 times too high for five of nine films with much La or Zr, and only 0.4 to 0.6 of the four highest measured constants, those of Nb₂O₅, SrTa₂O₆, LaLuO₃ and a bismuth borate.", "electronic_dielectric_constant": 3.71, "static_dielectric_constant": 12.1, "mean_born_charges_e": {"O": -1.95, "Si": 3.55, "Sn": 4.13, "W": 5.26}}, "run_times": ["r²SCAN+rVV10 relaxation, perturbation theory with a field and Allen–Feldman sums in our DFT code (99 atoms): 696 s on 16 vCPUs (AMD EPYC)."]}